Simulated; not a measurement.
{"formula": "MoPd3Pt4", "space_group": "I4/mmm", "property": "relaxed structure and formation energy", "method": {"name": "r²SCAN", "program": "dft", "known_error": "On alloys and other crystals with few anions or none in our tests, it missed measured formation enthalpies by 0.05 eV per atom and volumes by 1.5% on average. Its competing phases and elements may have used any of our builds. Put on one zero, their energies agreed within 0.13 meV per atom in nine of ten, but about one magnetic run in fifty ended in another state."}, "notes": ["A learned potential took the relaxation's first steps, and DFT finished it. No distortion of lower symmetry was looked for, except any that an order of spins or orbitals brings, so the crystal may be unstable against one.", "The values with spin–orbit coupling rest on a further run, with no atom moved and the spins started along c. All the others leave it out.", "The hull is built from a list of measured and predicted phases of these elements, in the same method. Most of those were relaxed by a learned potential and then loosely by DFT, which in a few left the potential's cell as it was.", "In our tests the cohesive energies of 22 transition metals missed by 0.4 eV per atom on average, and a compound carries its elements' errors in proportion.", "The states at the Fermi level are averaged over about 0.1 eV.", "A label such as Pd1 counts that element's sites, in the structure's order.", "The formation energy is relative to bcc Mo, fcc Pd (ferromagnetic in r²SCAN, unlike the real metal; the moments lower that metal by about 10 meV per Pd atom) and fcc Pt.", "Our list of phases has no other structure of this formula, so none was compared."], "caution": "Some of these results are doubtful; see the notes after them.", "values": {"formation_energy_eV_per_atom": -0.164, "energy_above_hull_meV_per_atom": 21, "cohesive_energy_eV_per_atom": 5.25, "band_gap_eV": 0.0, "states_at_fermi_level_per_eV_per_atom": 0.85, "unenhanced_sommerfeld_coefficient_mJ_per_K2_per_mol_of_atoms": 2.01, "density_g_per_cm3": 16.42, "volume_Å3_per_atom": 15.11, "magnetic_order": "ferromagnetic", "kind_of_order_is_decided_in_this_method": false, "net_moment_μB_per_formula_unit": 0.48, "formation_energy_with_spin_orbit_eV_per_atom": -0.161, "band_gap_with_spin_orbit_eV": 0.0, "states_at_fermi_level_with_spin_orbit_per_eV_per_atom": 0.86, "dimensions_of_bonding": 3, "is_polar": false, "nearest_neighbours_Å": {"Mo–Pt": 2.73, "Pd–Pt": 2.73, "Pd–Pd": 2.77}, "neighbours": {"Mo": "8 Pt at 2.73 Å and 4 Pd at 2.77 Å [cuboctahedron]", "Pd1": "8 Pt at 2.73 Å and 4 Mo at 2.77 Å [cuboctahedron]", "Pd2": "4 Pd at 2.77 Å and 8 Pt (4 at 2.81 and 4 at 2.84 Å) [cuboctahedron]", "Pt": "2 Mo at 2.73 Å, 6 Pd (2 at 2.73, 2 at 2.81 and 2 at 2.84 Å) and 4 Pt at 2.77 Å [cuboctahedron]"}, "shortest_distances_of_other_pairs_Å": {"Mo–Mo": 3.92}, "lowest_mixture_of_other_formulas": [{"formula": "MoPd3Pt3", "space_group": "P6_3/m", "share_of_atoms": 0.746, "formation_energy_eV_per_atom": -0.201, "structure_is_from": "OQMD"}, {"formula": "MoPt8", "space_group": "I4/mmm", "share_of_atoms": 0.165, "formation_energy_eV_per_atom": -0.194, "structure_is_from": "Alexandria"}, {"formula": "Pd5Pt3", "space_group": "R-3m", "share_of_atoms": 0.088, "formation_energy_eV_per_atom": -0.035, "structure_is_from": "Alexandria"}], "energy_above_that_mixture_meV_per_atom": 21}, "structure": {"cell": {"a": 3.923, "c": 15.712}, "sites": [["Mo", "2a", 0, 0, 0], ["Pd", "2b", 0, 0, 0.5], ["Pd", "4e", 0, 0, 0.2516], ["Pt", "8g", 0, 0.5, 0.1205]], "relaxed_in": "r²SCAN", "before_relaxation": {"source": "a calculated one from the Alexandria database", "space_group": "I4/mmm", "cell": {"a": 3.966, "c": 15.76}, "sites": [["Mo", "2a", 0, 0, 0], ["Pd", "2b", 0, 0, 0.5], ["Pd", "4e", 0, 0, 0.2515], ["Pt", "8g", 0, 0.5, 0.1204]]}}, "notes_on_the_results": {"notes": ["The magnetic order is undecided, since the lowest states are too close to rank with confidence. DFT often gives a metal weak moments that the real one lacks, so this one's may not be real.", "Spin–orbit coupling takes its largest spin moment from 0.29 to 0.20 μB."]}, "run_times": {"relaxation_and_ground_state": ["The learned potential PET-MAD, first guess at the structure, which DFT may not use (8 atoms): 13 s on 4 vCPUs (AMD EPYC).", "r²SCAN single point, 8 runs: from 7 s (8 atoms, 243 k-points, light settings) to 37 s (16 atoms, 196 k-points, spin-polarised, light settings) on 4 vCPUs (AMD EPYC), summing to 2.5 min.", "r²SCAN single point, 2 runs (16 atoms, spin-polarised): 15 s (200 k-points, light settings) and 36 s (400 k-points) on 16 vCPUs (AMD EPYC).", "r²SCAN relaxation, 2 runs (400 k-points, spin-polarised): 15 s (8 atoms, 5 steps) and 52 s (16 atoms, 4 steps) on 16 vCPUs (AMD EPYC).", "r²SCAN single point (16 atoms, 288 k-points, spin-polarised, light settings): 53 s on 16 vCPUs (AMD EPYC).", "r²SCAN single point with band energies (8 atoms, 800 k-points, bands at 172 k-points, spin-polarised): 19 s on 16 vCPUs (AMD EPYC).", "r²SCAN single point with density of states, 2 runs (8 atoms, 144 k-points, 1,152-point k-mesh for the density of states, spin-polarised): 24 to 27 s each on 4 vCPUs (AMD EPYC).", "r²SCAN+SOC single point with density of states (8 atoms, 144 k-points, 1,152-point k-mesh for the density of states): 29 s on 16 vCPUs (AMD EPYC).", "Together these used 73 vCPU-minutes."]}}